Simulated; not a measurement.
{"formula": "In4SnSe7", "space_group": "Pmn2_1", "property": "spin–orbit splittings at the band edges", "method": {"name": "r²SCAN with spin–orbit coupling", "program": "dft", "known_error": "In our tests on 11 semiconductors with no atom heavier than tellurium, r²SCAN's split-off energies were typically 5% under the measured ones (in Carrier and Wei, arXiv:cond-mat/0403409), while its gaps are usually too narrow, and its spin splittings have had only one test against measurement (Sakano et al., arXiv:1205.3005)."}, "notes": ["The bands, and so the gap, were made self-consistent with spin–orbit coupling, with no atom moved.", "Coordinates of k are in the reciprocal axes of the conventional cell.", "The remaining notes are on the crystal's structure and ground state.", "The gap in r²SCAN+rVV10 is typically 20 to 30% too narrow, by our tests."], "caution": "The crystal's structure or ground state is in some doubt; see the notes after the results.", "values": {"r²SCAN_gap_without_the_coupling_eV": 1.8, "r²SCAN_gap_with_the_coupling_eV": 1.77, "valence_top_at": "near k = (0, 0.33, 0)", "conduction_bottom_at": "near k = (0.37, 0, 0)", "valence_spin_splitting_meV": 34, "valence_spin_splitting_coefficient_α_eV_Å": 0.13, "conduction_spin_splitting_meV": 14}, "structure": {"cell": {"a": 16.067, "b": 6.985, "c": 6.542}, "sites": [["In", "4b", 0.1227, 0.1564, 0], ["In", "4b", 0.2462, 0.6766, 0.0014], ["Sn", "2a", 0, 0.4536, 0.5313], ["Se", "2a", 0, 0.3805, 0.106], ["Se", "4b", 0.1124, 0.1615, 0.5961], ["Se", "4b", 0.1123, 0.8178, 0.1345], ["Se", "4b", 0.2341, 0.6858, 0.5988]], "relaxed_in": "r²SCAN+rVV10", "starting_structure": "a calculated one from the Alexandria database"}, "ground_state": {"method": "r²SCAN+rVV10", "program": "dft", "energy_above_hull_meV_per_atom": 32, "magnetic_order": "none"}, "notes_on_the_results": {"notes": ["Without the coupling, neither edge is a threefold level that lies clear of the other bands, so no split-off energy is given.", "Spins at the valence edge: the band's two branches lie 34 meV apart. The edge lies 0.150 Å⁻¹ from the zone-boundary point k = (0, 0.5, 0), where time reversal makes them meet, and 14 meV higher than the band there. Near that point they part by 2αk, with a linear coefficient α of 0.13 eV Å along [0 1 0], under 0.05 along [1 0 0], and next to nothing at right angles to both. The spins mix Rashba's pattern with Dresselhaus's. Their component along any one axis makes up at most 90% of their squared length, with each direction of k weighted by its splitting squared. Rashba's pattern makes up 80% of the spins' squared length, with the same weights.", "Spins at the conduction edge: the band's two branches lie 14 meV apart. The edge lies 0.049 Å⁻¹ from the zone-boundary point k = (0.5, 0, 0), where time reversal makes them meet, and 14 meV lower than the band there. That is more than the splitting, so the edge has been moved by something else, and no linear coefficient describes it.", "The remaining notes are on the crystal's structure and ground state.", "Another structure of this formula, one built by analogy with a form of Ga₄SnSe₇, in space group Pc, lies 10 meV per atom below the crystal."]}, "run_times": {"this_property": ["r²SCAN single point (24 atoms, 18 k-points): 50 s on 4 vCPUs (Intel Xeon).", "r²SCAN single point (24 atoms, 60 k-points): 27 s on 16 vCPUs (Intel Xeon).", "r²SCAN single point with band energies (24 atoms, 18 k-points, bands at 37 k-points): 55 s on 16 vCPUs (Intel Xeon).", "r²SCAN single point with band energies (24 atoms, 18 k-points, bands at 8 k-points): 90 s on 4 vCPUs (Intel Xeon).", "r²SCAN+SOC single point with band energies (24 atoms, 18 k-points, with a search for the band edges over many further k-points): 8.4 min on 16 vCPUs (Intel Xeon).", "Together these used 2.8 vCPU-hours."]}}